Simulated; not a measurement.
{"formula": "In4Ga3Sn2", "space_group": "C2/c", "property": "orbital make-up of the electronic states", "method": {"name": "r²SCAN, with Löwdin's projections of the states", "program": "our DFT code", "known_error": "In our tests on 61 crystals, our DFT code and VASP agreed within 0.05 eV on a centre and 1 point on a share nine times in ten, but another choice of orbitals often changes a share by 10 to 60% of itself, and typically moves a centre by 0.1 eV, or by 0.3 for an early metal's d and 0.7 for a metal's p."}, "notes": ["Our DFT code projects the states on free atoms' orbitals, made orthogonal by Löwdin's method, and our own script averages over energy, so counts and shares are approximate.", "A shell's centre is the mean energy of the middle 80% of its filled states, over all its element's atoms, and its marks are the means around their 10% and 90% points. Its count includes its share of the bonds, so a formally empty shell has one too.", "Energies are from the Fermi level, and states are counted down to −17 eV. A shell may have gaps between its marks, so its centre is a mean and needn't be a level. Weight in a distant band can pull a mark far out, and the centre too.", "Densities of states are of both spins, and are converged to about 5%, except beside narrow peaks and in dips. Those at the Fermi level are averaged over about 0.1 eV, so beside a steep edge they take in its tail.", "The rest of the states lies in shells that aren't named, such as most elements' outer s, or in no orbital, as between the atoms.", "These states are calculated without spin–orbit coupling, which would split In 5p and Sn 5p.", "The remaining notes are on the crystal's structure and ground state.", "r²SCAN puts grey tin, the reference for Sn, about 0.1 eV per atom too far below white tin, the metal (against the real difference in Mehl et al., arXiv:2010.07168). So a metal's formation energy can be about 0.1 eV too high for each Sn atom, as our fit to measured intermetallics also finds, with a wide scatter. That changes its energy above the hull only where elemental Sn is a competing phase."], "structure": {"cell": {"a": 11.637, "b": 13.999, "c": 5.972, "beta": 114.96}, "sites": [["In", "8f", 0.0511, 0.1778, 0.0422], ["In", "8f", 0.1595, 0.3209, 0.678], ["Ga", "4e", 0, 0.5161, 0.25], ["Ga", "8f", 0.1258, 0.0031, 0.3495], ["Sn", "8f", 0.1859, 0.3894, 0.2088]], "relaxed_in": "r²SCAN", "starting_structure": "a calculated one from the Alexandria database"}, "values": {"filled_shells": {"In 5s": {"electrons_per_atom": 1.3, "centre_eV": -4.73, "lower_mark_eV": -8.4, "upper_mark_eV": -1.2}, "In 5p": {"electrons_per_atom": 1.7, "centre_eV": -3.65, "lower_mark_eV": -8.6, "upper_mark_eV": -0.6}, "Ga 4s": {"electrons_per_atom": 1.3, "centre_eV": -5.52, "lower_mark_eV": -9.7, "upper_mark_eV": -1.3}, "Ga 4p": {"electrons_per_atom": 1.9, "centre_eV": -3.95, "lower_mark_eV": -8.7, "upper_mark_eV": -0.7}, "Sn 5s": {"electrons_per_atom": 1.4, "centre_eV": -6.8, "lower_mark_eV": -9.8, "upper_mark_eV": -2.1}, "Sn 5p": {"electrons_per_atom": 2.4, "centre_eV": -3.17, "lower_mark_eV": -7.4, "upper_mark_eV": -0.7}}, "states_at_the_fermi_level_per_eV_per_atom": 0.39, "mean_states_per_eV_per_atom_in_ranges_from_the_fermi_level": {"−1.5 to 0 eV": 0.42, "−0.3 to 0 eV": 0.41, "0 to 0.3 eV": 0.43, "0 to 1.5 eV": 0.44}, "shares_at_the_fermi_level_percent": {"In 5p": 31, "Ga 4p": 21, "Sn 5p": 19, "In 5s": 13, "Ga 4s": 9, "Sn 5s": 4, "the rest": 2}, "states_at_the_fermi_level_per_eV_per_atom_of_its_element": {"In 5s": 0.11, "In 5p": 0.27, "Ga 4s": 0.11, "Ga 4p": 0.24, "Sn 5s": 0.071, "Sn 5p": 0.34}}, "ground_state": {"method": "r²SCAN", "program": "our DFT code", "energy_above_hull_meV_per_atom": 87, "magnetic_order": "none"}, "notes_on_the_results": {"notes": ["Within 1.5 eV of the Fermi level the density of states, per eV and atom and averaged over about 0.1 eV, is highest (0.48) at the upper end of that range. Within 1.5 eV of the Fermi level it is lowest (0.39) at the Fermi level."]}, "run_times": {"this_property": ["Our DFT code, r²SCAN single point with density of states (18 atoms, 175 k-points, 768-point k-mesh for the density of states): 85 s on 16 vCPUs (AMD EPYC)."]}}